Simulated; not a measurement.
{"formula": "FeRh2Ir8", "space_group": "C2/m", "property": "Bader charges", "method": {"name": "r²SCAN, with Bader's analysis of the density", "program": "our DFT code", "known_error": "In our tests on over 100 crystals, our DFT code's and VASP's mean charges of an element differed by 0.01 e in the median, and by about 0.3 e at most, in perchlorates, where our DFT code's match a calculation with all the electrons."}, "notes": ["Sites are numbered by element in the order of the structure's list, and are given only where an element's atoms differ by 0.05 e or more.", "A Bader charge is not an oxidation state: in a salt it's usually smaller, and in an alloy it also counts how the atoms share the space.", "Our own script averages the atoms' charges, and gives any maximum of the density on a bond between two like atoms of a non-metal or metalloid to those atoms.", "Electrons between the atoms, as in an electride, count as an atom's unless the density has a maximum there.", "The values leave out spin–orbit coupling.", "The remaining notes are on the crystal's structure and ground state.", "r²SCAN puts the magnetic metals Cr, Fe and Co too low in energy beside many of their compounds, so one that has been made can seem unstable, most of all where that element is among its competing phases.", "r²SCAN can give a metal moments that are too large, or that the real one lacks, and can choose the wrong order."], "values": {"mean_charges_e": {"Fe": 0.87, "Rh": 0.11, "Ir": -0.14}, "charges_of_unlike_sites_e": {"Ir1": -0.1, "Ir2": -0.12, "Ir3": -0.16, "Ir4": -0.16}, "mean_basin_volumes_Å3": {"Fe": 9.1, "Rh": 12.9, "Ir": 14.8}}, "structure": {"cell": {"a": 13.775, "b": 3.823, "c": 6.041, "beta": 105.24}, "sites": [["Fe", "2a", 0, 0, 0], ["Rh", "4i", 0.2726, 0, 0.3614], ["Ir", "4i", 0.0903, 0, 0.4542], ["Ir", "4i", 0.1806, 0, 0.9081], ["Ir", "4i", 0.3641, 0, 0.8192], ["Ir", "4i", 0.4557, 0, 0.2701]], "relaxed_in": "r²SCAN", "starting_structure": "a calculated one from the Alexandria database"}, "ground_state": {"method": "r²SCAN", "program": "our DFT code", "energy_above_hull_meV_per_atom": 19, "magnetic_order": "antiferromagnetic"}, "run_times": {"this_property": ["Our DFT code, r²SCAN single point with Bader charges (22 atoms, 320 k-points, spin-polarised): 2.9 min on 16 vCPUs (AMD EPYC)."]}}